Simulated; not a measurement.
{"formula": "Bi4Se3", "space_group": "R-3m", "property": "dilute substitutional solute", "of": {"solute": "W"}, "method": {"name": "r²SCAN+rVV10 supercell, relaxed in a fixed cell and corrected for its strain", "program": "dft", "known_error": "In pure non-magnetic metals, plain r²SCAN missed 22 measured heats of solution by 0.13 eV on average and up to 0.5, 32 changes of volume by 0.6 Å³ and up to 3.8, with transition metals' the worst, and 18 bindings with a vacancy by 0.07 eV and up to 0.2, and all three heats at saturation were 0.3 to 0.7 eV too high; no compound was checked."}, "notes": ["One atom of W took the place of one of Bi or Se in a supercell of 49 atoms that repeats every 11.3 Å, and the atoms were relaxed in the fixed cell. Each of four unlike sites was calculated.", "An element's sites are numbered in the order in which the structure lists them.", "The values leave out spin–orbit coupling."], "caution": "Some of these results are doubtful; see the notes after them.", "values": {"replaces": "Bi", "site": ["Bi", "6c", 0, 0, 0.2879], "heat_of_solution_from_its_element_eV": 1.9, "chemical_potential_of_the_replaced_atom_for_that_heat_from_its_element_eV": 0.0, "heat_of_solution_at_saturation_eV": 2.28, "change_of_volume_Å3_per_solute_atom": -11.4, "solute_moment_μB": 1.7}, "structure": {"cell": {"a": 4.269, "c": 40.779}, "sites": [["Bi", "6c", 0, 0, 0.1456], ["Bi", "6c", 0, 0, 0.2879], ["Se", "3a", 0, 0, 0], ["Se", "6c", 0, 0, 0.4156]], "relaxed_in": "r²SCAN+rVV10", "starting_structure": "a measured one from the Crystallography Open Database"}, "ground_state": {"method": "r²SCAN+rVV10", "program": "dft", "energy_above_hull_meV_per_atom": 5, "magnetic_order": "none"}, "notes_on_the_results": {"notes": ["Its heat of solution on Bi2 is 1.90 eV, counted from bcc W (space group Im-3m). That is for the growth of the host that favours the solute most, with a chemical potential, counted from the element at 0 K, of 0.00 eV for Bi, in equilibrium with elemental Bi. The heat would be 3.52 eV on Se2, 4.09 eV on Bi1 and 5.73 eV on Se1, in the growth that favours each. At saturation the heat on Bi2 is 2.28 eV, with chemical potentials, counted from the elements at 0 K, of −0.38 eV for W and 0.00 eV for Bi, in equilibrium with elemental Bi, solid Bi₂Se₃ from the Materials Project and solid WSe₂ from the Materials Project. The higher the heat at saturation, the less dissolves.", "With the W on Bi2, relaxing moves the nearest atoms: 6 Se by 0.33 Å inwards on average. The W ends 0.18 Å off the site, and as nearest neighbours has 6 Se at 2.61 to 2.69 Å. By the cell's stress and the host's bulk modulus, each atom of W would shrink the crystal by 11.4 Å³, or 37% of a mean atom's volume. For the fixed cell's strain, 0.01 eV has been taken off its energy there. The W has a moment of 1.73 μB. A real solute's may fluctuate or be screened, which this calculation can't show, and its size and heat depend on it. The cell has a net moment of 2.95 μB, along the solute's.", "On Bi1 the W would change the volume by −12.3 Å³, ends 0.70 Å off the site, has a moment of 1.99 μB, and has 3 Se at 2.79 Å and 3 Bi at 2.90 Å.", "With the W on Se2, a check fails. One Se lies 8.1 Å away, about as far as the supercell reaches, yet its bond to one Bi, which is 6.7 Å from the defect, goes from 2.89 to 3.19 Å. So the distortion may be that of the defect and its copies together, and a lone one's may differ. With the W on Se1, a check fails. One Bi lies 7.3 Å away, about as far as the supercell reaches, yet its bond to one Se, which is 6.0 Å from the defect, goes from 3.57 to 3.32 Å. So the distortion may be that of the defect and its copies together, and a lone one's may differ. It seems to shift the Fermi level of so small a supercell, which can make its energy far too high. That bears only on a much dearer site's figure.", "No site between the atoms was calculated. Each cell was relaxed again after the W had been pushed 0.3 Å off its place, so that no symmetry could hold it. That gained no more than 0.02 eV. A lower form may still have been missed. Zero-point motion and the entropy of vibrations are left out.", "Only the neutral solute was calculated. The host's bands only touch or overlap slightly, so the real crystal may have a gap, and a charged solute may then cost less.", "The remaining notes are on the crystal's structure and ground state.", "The ground state's bands, in r²SCAN+rVV10, touch or overlap only slightly, and that functional can close a real gap."]}, "run_times": {"this_property": ["Choice of a supercell: 3 s on 16 vCPUs (AMD EPYC).", "r²SCAN+rVV10 single point (7 atoms, 700 k-points): 36 s on 16 vCPUs (AMD EPYC).", "r²SCAN+rVV10 single point, 10 runs: from 33 s (7 atoms, 700 k-points) to 7.4 min (49 atoms, 100 k-points, spin-polarised) on 16 vCPUs, summing to 33 min.", "r²SCAN+rVV10 relaxation in a fixed cell, 15 runs (49 atoms, 18 k-points): from 53 s (5 steps) to 6.4 min (spin-polarised, 10 steps) on 16 vCPUs (AMD EPYC), summing to 46 min.", "Together these used 21 vCPU-hours.", "Its runs, timed or not, include those on the perfect crystal, but not any shared ones behind its elements' energies and its competing phases."]}}